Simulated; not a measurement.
{"formula": "VF4", "space_group": "C2/m", "property": "band gap", "method": {"name": "HSE06, without phonons or spin–orbit coupling", "program": "dft", "known_error": "In our tests on 44 magnetic insulators of 3d metals, HSE06 missed the measured gap, mostly an edge of absorption, by 0.7 eV on average, and was usually too wide."}, "notes": ["The least direct gap is taken within one spin.", "HSE06's band edges were sought on its k-mesh, at points where the ground state's bands lie at or near their edges, and where its own levels pointed to a narrower gap. So a place that symmetry doesn't fix is usually taken from those bands, and is only rough.", "Excitations within a partly filled d shell can absorb light far below this gap.", "Coordinates of k are in the reciprocal axes of the conventional cell.", "The remaining notes are on the crystal's structure and ground state.", "r²SCAN+U+rVV10 can choose the wrong magnetic order, or give one to a crystal that really has none.", "A U can give moments to a compound with one d electron that really has none, as it does the metal SrVO₃, and VO₂, whose ions really pair."], "caution": "The crystal's structure or ground state is in some doubt; see the notes after the results.", "structure": {"cell": {"a": 9.806, "b": 3.018, "c": 4.617, "beta": 116.52}, "sites": [["V", "2a", 0, 0, 0], ["F", "4i", 0.1174, 0, 0.4125], ["F", "4i", 0.3882, 0, 0.051]], "relaxed_in": "r²SCAN+U+rVV10 (U = 1 eV on V)", "starting_structure": "a calculated one from the Materials Project"}, "values": {"band_gap_eV": 4.07, "gap_type": "indirect", "valence_top_at": "near k = (0.52, 0.19, −0.52)", "conduction_bottom_at": "zone-boundary point k = (0.5, 0.5, −0.5)", "least_direct_gap_eV": 4.17, "least_direct_gap_at": "near k = (0.52, 0.19, −0.52)", "sizes_of_the_largest_moments_within_atomic_spheres_μB": {"V": 0.76}}, "ground_state": {"method": "r²SCAN+U+rVV10", "program": "dft", "energy_above_hull_meV_per_atom": 52, "band_gap_eV": 2.21, "magnetic_order": "ferromagnetic", "kind_of_order_is_decided_in_this_method": false}, "notes_on_the_results": {"notes": ["Both edges belong to the majority spin.", "The remaining notes are on the crystal's structure and ground state.", "The crystal's relaxation began in space group P2_1/c with 20 atoms in the primitive cell, and ended within 0.03 Å of the higher symmetry of space group C2/m.", "The crystal lies 52 meV per atom above another structure of this formula, a measured one (COD 1539645) in space group P2_1/c.", "The magnetic order is undecided, since the lowest states are too close to rank with confidence."]}, "run_times": {"this_property": ["HSE06 single point with band energies (5 atoms, 135 k-points, bands at 8 k-points, spin-polarised): 19 s on 16 vCPUs (Intel Xeon)."]}}